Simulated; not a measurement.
{"formula": "SrZr4(AsO4)6", "space_group": "R-3", "property": "point defect", "of": {"defect": "Sr vacancy"}, "method": {"name": "r²SCAN supercell at one k-point, searched from several starting structures in PBEsol, corrected for its size, and set against HSE06's band edges", "program": "VASP 6.6.1, with our DFT code for the band edges and the permittivity, and pydefect 0.10.1 for the correction", "known_error": "This sort of defect wasn't checked systematically, but donors' levels deeper than 0.1 eV were 0.4 eV from measured ones on average, and anion vacancies' 0.6 eV, and localised holes were up to 0.8 eV too deep; formation energies were 0.5 eV off for Schottky and Frenkel pairs, nearly all in halides, and a like calculation of neutral oxygen vacancies was 0.8 eV off."}, "notes": ["Charges from +2 to −2 were calculated, in a supercell of 105 atoms whose images lie 9.6 Å apart. There, at one mean-value k-point, away from Γ, VASP relaxed 27 defect structures with PBEsol, and then, with r²SCAN, the best at each charge that the defect held. A relaxation stops, often at its first step in the second functional, once it is predicted to gain under 4 meV more in the first or 8 meV in the second, and that gain is counted. One that runs out of steps may have up to 50 meV left. The size correction (after Kumagai and Oba) uses a static permittivity of 9.4 to 12.5 by axis.", "The remaining notes are on the crystal's structure and ground state.", "The gap in r²SCAN is typically 20 to 30% too narrow, by our tests."], "caution": "Some of these results are doubtful; see the notes after them.", "structure": {"cell": {"a": 8.992, "c": 24.056}, "sites": [["Sr", "3a", 0, 0, 0], ["Zr", "6c", 0, 0, 0.1469], ["Zr", "6c", 0, 0, 0.3561], ["As", "18f", 0.0073, 0.287, 0.7477], ["O", "18f", 0.0131, 0.1811, 0.0862], ["O", "18f", 0.0019, 0.8111, 0.192], ["O", "18f", 0.0727, 0.2191, 0.4016], ["O", "18f", 0.0805, 0.216, 0.696]], "relaxed_in": "r²SCAN", "starting_structure": "a calculated one from the Materials Project"}, "values": {"host_band_gap_eV": 6.4, "stable_charges": null, "transition_levels": [{"charges": "+2/+1", "above_valence_band_eV": 0.23, "below_conduction_band_eV": 6.18}, {"charges": "+1/0", "above_valence_band_eV": null, "below_conduction_band_eV": null}, {"charges": "0/-1", "above_valence_band_eV": null, "below_conduction_band_eV": null}, {"charges": "-1/-2", "above_valence_band_eV": 1.73, "below_conduction_band_eV": 4.67, "kind": "hole localised at the defect"}], "formation_energy_with_fermi_level_at_valence_band_top_eV": {"+2": 2.3, "+1": 2.53, "0": null, "-1": 4.87, "-2": 6.59}, "formation_energy_with_fermi_level_in_mid_gap_eV": 0.19, "growth_for_these_energies": {"favours_the_defect": "most", "chemical_potentials_from_elements_at_0_K_eV": {"Sr": -7.39}, "in_equilibrium_with": ["O₂ gas at 1000 K and 1 bar", "solid Zr₂O(AsO₄)₂ (structure by analogy)", "solid ZrAs₂O₇ (structure by analogy)"]}, "opposite_growth": {"chemical_potentials_from_elements_at_0_K_eV": {"Sr": -6.15}, "in_equilibrium_with": ["solid SrAs₂O₆ from the Materials Project", "solid As₂O₃ from the Materials Project", "solid ZrO₂ from the Materials Project"], "adds_to_formation_energy_eV": 1.24}, "unpaired_electrons": {"+2": 0, "+1": 1, "0": 0, "-1": 1, "-2": 0}, "capture_of_a_carrier": {"charge_before": -1, "captures": "electron", "zero_phonon_line_eV": 4.67, "relaxation_energy_eV": 1.65, "mean_phonon_energy_meV": 63, "huang_rhys_factor": 26.1, "classical_barrier_to_nonradiative_capture_eV": 1.39, "emission_peak_if_radiative_eV": 3.03, "emission_width_at_300_K_eV": 0.83}}, "ground_state": {"method": "r²SCAN", "program": "our DFT code", "energy_above_hull_meV_per_atom": 0, "magnetic_order": "none"}, "notes_on_the_results": {"notes": ["Aligned by the mean electrostatic potential, HSE06's valence-band top lies 0.81 eV below r²SCAN's, and its conduction-band bottom 0.44 eV above r²SCAN's, whose gap is 5.15 eV with the supercell's settings. Unless it is said below, a deep level stays put while those edges move, so its depth changes by that edge's shift.", "The charges' crossing (+1/−2) lies 1.36 eV above the valence-band top. At the level (−1/−2) the hole is localised on a single O (one with 1 As and 1 Zr neighbours). Its energy is taken from the orbital that it empties, in the distorted cell with that orbital filled, since r²SCAN would spread it out, and moves with the valence-band top from r²SCAN to HSE06.", "At a charge of −2, its 6 nearest O (at first 2.60 Å away) move about 0.15 Å outwards. At a charge of +1, with one unpaired electron and 92% of the atoms' spin on two O, one O atom nearby moves 1.7 Å, and then has 1 O at 1.36 Å. At a charge of +2, one O atom nearby moves 2.6 Å, into the empty site, and then has 2 O at 1.43 to 1.53 Å. At a charge of −1 the defect has the localised hole. 82% of its orbital is on one O. The O's bond to As, of 1.67 Å, lengthens by 0.09 Å, and its bond to Zr, of 2.06 Å, lengthens by 0.32 Å. The O moves 0.22 Å relative to those neighbours.", "At a charge of −1 the defect can capture an electron from the conduction-band bottom, which frees 4.67 eV. The atoms then move, by 3.3 amu^½ Å in mass-weighted distance, and give 1.65 eV to phonons, so the emission peaks at 3.03 eV. Of that relaxation, 0.39 eV is the correction for the cell's size, mostly for the ions' polarisation beyond it. The motion and its forces are only those within the cell. By the forces that set off that motion, the phonons' mean energy is 63 meV, and so the Huang–Rhys factor is 26. That makes the band 0.76 eV wide at half its height in the cold, and 0.83 eV at 300 K. The two states' parabolas cross 1.4 eV up, which is the classical barrier to capture without light. Any error in HSE06's gap passes into these energies. Stiff modes rule the phonons' mean energy, so the Huang–Rhys factor is a lower bound. The electron is taken from its band's edge, though by this method it first traps itself in this crystal, by 1.47 eV, which would lower the zero-phonon line by as much. In our tests in GaN, this method's emission peaks were 0.15 to 0.9 eV too low.", "At a charge of +2 at least one starting structure didn't settle, or rearranged the whole cell, and is left out. At a charge of 0 or above, the vacancy's holes can bond the anions around it in many ways. So further starting structures brought those anions together, or moved one towards the empty site. The most promising new structures, if any, were also relaxed in r²SCAN, and count where it finds them clearly lower. A still lower one isn't ruled out. That near the valence-band top, and at so high a charge, (+2/+1) may not lie in the gap at all, given the error of the correction for the cell's size.", "The closed shell at a charge of 0 came out unstable beside a stable open one, from whose structure it wasn't started. So a lower form or spin of it may have been missed, and its energy and levels aren't settled. By this method a hole also traps itself in the perfect crystal, by 1.08 eV, so no more than the rest of its depth binds it to the defect.", "These numbers aren't settled, and are only for information. The charges that came out stable are +2, +1, −1 and −2. With the Fermi level at the valence-band top, the formation energy came out at 4.25 eV at a charge of 0. Counted from the valence-band top, the runs put the level (+1/−1) at 1.17 eV.", "O₂ is taken as no richer than at 1000 K and 1 bar, and all else is at 0 K. With the Fermi level less than 3.10 eV below the conduction-band bottom its energy is below zero, so it would form until it had pushed the Fermi level back.", "The level (+2/+1) lies inside r²SCAN's own valence band, and would leave the gap if it moved with that edge to HSE06's. By this method, the last hole at a charge of +2 is bound hardly more deeply, if at all, than one that traps itself in the perfect crystal, which gains 1.08 eV with its self-interaction avoided. So it may belong or pass to the host, and that charge may not be stable. Its structure at a charge of 0 isn't described here, and may differ by bonds that are broken or made. Only the nearest neighbours are listed, so longer bonds may be left out. HSE06 often makes so wide a gap too narrow, by a few tenths of an eV or, in the widest, by over 2 eV, so levels may lie further from one edge or both than is given, and one just inside the true gap may be missed. The edges' error also passes into the formation energies of charged states, and of those with a shallow or localised carrier."]}, "run_times": {"this_property": ["Our DFT code, r²SCAN single point (35 atoms, 16 k-points): 10 s on 4 vCPUs (AMD EPYC).", "Our DFT code, HSE06 single point with band energies (35 atoms, 16 k-points, bands at 2 k-points): 2.6 min on 16 vCPUs (AMD EPYC).", "Our DFT code, r²SCAN single point with band energies (35 atoms, 50 k-points, bands at 4 k-points): 12 s on 16 vCPUs (AMD EPYC).", "Our DFT code, r²SCAN DFPT Γ-point phonons, permittivity and Born charges with their ground state (35 atoms, 16 k-points, further k-points of its own for the field's response): 83 s on 16 vCPUs (AMD EPYC).", "pydefect, finite-size charge corrections, 29 runs: 2 to 5 s each on 4 vCPUs (AMD EPYC), summing to 88 s.", "Its runs, timed or not, include those on the perfect crystal, and any on an element, but not those behind its hull of competing phases."]}}